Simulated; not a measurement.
{"formula": "MgTi2Si4O12", "space_group": "P1", "property": "altermagnetism and spin splitting", "method": {"name": "r²SCAN+U (U = 1.4 eV on Ti)", "program": "dft", "known_error": "Its classing of a given order agreed with a second analysis for all 137 antiferromagnets in our tests, so it is as sure as the calculated order and structure."}, "notes": ["The remaining notes are on the crystal's structure and ground state.", "r²SCAN+U can choose the wrong magnetic order, or give one to a crystal that really has none.", "A U can give moments to a compound with one d electron that really has none, as it does the metal SrVO₃, and VO₂, whose ions really pair.", "With a U, an order of the d orbitals can distort a crystal far more than it really does."], "values": {"is_altermagnet": false, "largest_spin_moment_within_a_sphere_μB": 0.71}, "structure": {"cell": {"a": 5.335, "b": 6.543, "c": 6.618, "alpha": 83.4, "beta": 74.75, "gamma": 74.98}, "sites": [["Mg", "1a", 0, 0, 0], ["Ti", "1a", 0.0081, 0.3862, 0.6228], ["Ti", "1a", 0.4992, 0.1898, 0.8127], ["Si", "1a", 0.0257, 0.894, 0.5185], ["Si", "1a", 0.4766, 0.6588, 0.9368], ["Si", "1a", 0.5221, 0.0667, 0.3397], ["Si", "1a", 0.9707, 0.48, 0.1162], ["O", "1a", 0.0331, 0.6654, 0.632], ["O", "1a", 0.0885, 0.3009, 0.9365], ["O", "1a", 0.1661, 0.6496, 0.0622], ["O", "1a", 0.3161, 0.9138, 0.3752], ["O", "1a", 0.4039, 0.2326, 0.5248], ["O", "1a", 0.4093, 0.9053, 0.8561], ["O", "1a", 0.59, 0.4745, 0.7694], ["O", "1a", 0.5973, 0.1424, 0.0953], ["O", "1a", 0.6829, 0.6232, 0.0863], ["O", "1a", 0.8284, 0.9388, 0.3566], ["O", "1a", 0.9148, 0.0719, 0.6987], ["O", "1a", 0.9622, 0.3699, 0.341]], "relaxed_in": "r²SCAN+U (U = 1.4 eV on Ti)", "starting_structure": "a calculated one from the Materials Project"}, "ground_state": {"method": "r²SCAN+U", "program": "dft", "energy_above_hull_meV_per_atom": 27, "magnetic_order": "antiferromagnetic"}, "notes_on_the_results": {"notes": ["In the calculated order, spins are opposed in all of the Ti1–Ti2 pairs at 3.12 Å and in none at 3.20 Å. An element's sites are numbered as they come in the structure. The real crystal's pattern can be another.", "It isn't an altermagnet, since a translation takes one spin's atoms to the other's, which makes the two spins' bands the same at every k-point. None of the orders that were searched is one.", "The remaining notes are on the crystal's structure and ground state.", "The crystal's relaxation began in space group C2 with 19 atoms in the primitive cell, and didn't keep that symmetry."]}}